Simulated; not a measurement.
{"formula": "NaBaIrH6", "space_group": "F-43m", "property": "large polarons", "method": {"name": "r²SCAN, by Fröhlich's model and Feynman's solution of it, from the band masses, the Born charges and the vibrations at Γ", "program": "dft", "known_error": "In our tests on six simple semiconductors and halides, the electrons' coupling lay within 20% of the value that follows from measurements in five (listed by Devreese, arXiv:cond-mat/0004497) and was half of it in CuCl (whose measured phonon we took from memory), and holes, edges of d or f bands and compounds of Pb, Bi or Po weren't tested."}, "notes": ["Spin–orbit coupling is left out. Where an edge is made of the levels of Ir, other than s levels, it can change that carrier's mass severalfold, and the other values change with the mass.", "Masses are in electron masses, at the polar phonons' energy from each band edge, and α is the Fröhlich coupling. The model leaves out short-range forces, which can trap a carrier whatever its α.", "The remaining notes are on the crystal's structure and ground state.", "The gap in r²SCAN is typically 20 to 30% too narrow, by our tests.", "With spin–orbit coupling a gap in r²SCAN is usually too narrow, so it needn't be nearer the real one than the gap without."], "structure": {"cell": {"a": 7.789}, "sites": [["Na", "4a", 0, 0, 0], ["Ba", "4b", 0.5, 0.5, 0.5], ["Ir", "4c", 0.25, 0.25, 0.25], ["H", "24g", 0.0351, 0.25, 0.25]], "relaxed_in": "r²SCAN", "starting_structure": "a calculated one from the Materials Project"}, "values": {"electron_frohlich_coupling": 3.4, "electron_polaron_binding_meV": 103, "electron_polaron_mass_m_e": 1.3, "hole_frohlich_coupling": null, "hole_polaron_binding_meV": null, "hole_polaron_mass_m_e": null, "mean_longitudinal_polar_phonon_meV": 29}, "ground_state": {"method": "r²SCAN", "program": "dft", "energy_above_hull_meV_per_atom": 0, "magnetic_order": "none"}, "notes_on_the_results": {"notes": ["ε∞ is 3.47 and ε₀ is 9.29, and 1/ε∞ − 1/ε₀, as a mean over directions, is 0.180. The longitudinal polar modes that screen most lie between 20 and 215 meV. One mean stands for them only roughly.", "Electrons, at X: the conductivity mass is 0.64, and α uses ⟨√m⟩² = 0.64. Summed over the polar modes, α is 3.40, and with a mean phonon of 29 meV the length √(ħ/2mω) is 14.3 Å. The polaron is bound by 103 meV, and its mass is 1.3.", "Holes, at Γ: the conductivity mass is 13, and α uses ⟨√m⟩² = 11, over 3 bands. Summed over the polar modes, α is 14.25, and with a mean phonon of 29 meV the length √(ħ/2mω) is 3.4 Å. The polaron is bound by 706 meV, and its mass is 9500. The bands' mixing, which is left out, would make the polaron heavier. By direction and band, the masses run from about 2.8 to 25 or more, so one mass stands for them only roughly. The polaron's binding and mass are unsure, since so strongly coupled a carrier may well trap itself and hop, which a large polaron's model doesn't describe. None of these numbers for the holes counts as a value, since in r²SCAN another valley at W, or a flat stretch of the band, lies within 0.05 eV of their edge, and the model leaves that out."]}, "run_times": {"this_property": ["r²SCAN DFPT Γ-point phonons, permittivity and Born charges with their ground state (9 atoms, 4×4×4 k-mesh, further k-points of its own for the field's response): 16 s on 4 vCPUs (AMD EPYC).", "r²SCAN single point with band energies, 5 runs (9 atoms, 4×4×4 k-mesh): from 4 s (bands at 19 k-points) to 7 s (bands at 49 k-points) on 4 vCPUs (AMD EPYC), summing to 29 s.", "Together these used 3.0 vCPU-minutes."]}}